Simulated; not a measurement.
{"formula": "NaLiTb2Se4", "space_group": "Imma", "property": "refractive index and optical absorption", "method": {"name": "r²SCAN by independent particles, moved to HSE06's gap, without excitons, local fields, phonons or spin–orbit coupling", "program": "our DFT code", "known_error": "We have no test with 4f electrons held in the core, and in our tests on 54 other crystals with direct gaps over 1.2 eV, it missed the refractive index measured below the gap by 3% on average."}, "notes": ["The 4f electrons of Tb are held in the core, so every transition from or to them is missing, and the real crystal can absorb light below these onsets.", "The onsets share the error of HSE06's gap. In our tests on six semiconductors with 4f electrons in the core, HSE06's gap was narrower than the measured one, mostly an edge of absorption, by 0.35 eV on average and by up to 0.6.", "The remaining notes are on the crystal's structure and ground state.", "Tb is calculated as trivalent, with its 4f electrons held in the core, so their moment and levels are left out. Its PAW file is pslibrary's, regenerated with an added f projector that was set by agreement with VASP.", "The gap in r²SCAN is typically 20 to 30% too narrow, by our tests."], "values": {"refractive_index_at_long_wavelengths": 2.42, "electronic_permittivity": 5.84, "refractive_index_at_589_nm": 2.59, "birefringence_at_long_wavelengths": 0.003, "birefringence_at_589_nm": 0.005, "abbe_number": null, "onset_of_direct_absorption_at_1_per_μm_eV": 3.15, "onset_above_band_gap_eV": 0.75, "onset_of_direct_absorption_at_10_per_μm_eV": 3.45, "direct_absorption_at_589_nm_per_μm": 0, "efficiency_of_an_ideal_solar_cell_0.5_μm_thick_by_direct_absorption_percent": 5.7}, "structure": {"cell": {"a": 8.192, "b": 8.258, "c": 11.638}, "sites": [["Na", "4c", 0.25, 0.25, 0.25], ["Li", "4a", 0, 0, 0], ["Tb", "4b", 0, 0, 0.5], ["Tb", "4d", 0.25, 0.25, 0.75], ["Se", "8h", 0, 0.0084, 0.7479], ["Se", "8i", 0.2469, 0.25, 0.5039]], "relaxed_in": "r²SCAN", "starting_structure": "a calculated one from the Alexandria database"}, "ground_state": {"method": "r²SCAN", "program": "our DFT code", "energy_above_hull_meV_per_atom": 8, "magnetic_order_without_4f_moments": "none"}, "notes_on_the_results": {"notes": ["Every transition is moved up by 0.41 eV, which makes the least direct gap 2.40 eV, as in HSE06. That is also its band gap.", "The transition across r²SCAN's least direct gap, at Γ, is weak: its Kane energy 2|p|²/m is 0.11 eV, as a mean over polarisations (0.06 along a, 0.12 along b and 0.16 along c). Several states lie at each end, and the Kane energy is summed over those at one end. The first transition at that point whose mean Kane energy is 1 eV or more lies 0.96 eV higher.", "Direct absorption that is under 1 per μm, but can still matter in a thick piece, begins at the least direct gap of 2.40 eV.", "The polarisations' onsets lie close together: their spread, from where one reaches 1 per μm to where all do, is 0.06 eV.", "Up to 9 eV, the mean ε₂, smoothed by 0.1 eV, has peaks of 8.5 at 4.0 eV and 11 at 6.6 eV.", "The mean index rises by 0.1624 from 656 to 486 nm, for an Abbe number of 9.8, which doesn't count, since the crystal absorbs at or near those wavelengths.", "Sunlight (AM1.5G) offers 7.5 mA/cm² above the band gap of 2.40 eV, of which a film 500 nm thick on a mirror, with no reflection at its front, absorbs 3.0. With only the radiative loss of a perfect absorber with that gap, a film's efficiency would be 5.7%."]}, "run_times": {"this_property": ["Our DFT code, HSE06 single point with band energies (16 atoms, 3×3×3 k-mesh, bands at 2 k-points): 2.0 min on 16 vCPUs (Intel Xeon).", "Our DFT code, r²SCAN single point with independent-particle optics (16 atoms, 48 k-points, 190 bands, k·p interpolation between the k-points): 4.2 min on 4 vCPUs (Intel Xeon).", "Our DFT code, r²SCAN single point with independent-particle optics (16 atoms, 48 k-points, 1 k-point for the optics, 48 empty bands): 75 s on 4 vCPUs (Intel Xeon).", "Together these used 55 vCPU-minutes."]}}